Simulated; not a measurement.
{"formula": "BaRh2Sn3", "space_group": "Cmcm", "property": "Mössbauer parameters", "of": {"nucleus": "119Sn"}, "method": {"name": "r²SCAN", "program": "dft", "known_error": "In our tests its isomer shifts missed 27 measured ones by 0.12 mm/s on average, and its splittings were typically a quarter off, and too large for tin(II)."}, "notes": ["The parameters are for atoms at rest. Velocities are for the γ ray of 23.87 keV. The splitting has the sign of eQVzz, for the excited level's tabulated quadrupole moment Q of −132 mb (Stone, IAEA, INDC(NDS)-0833, 2021). A site's number counts its element's sites in the structure's order.", "The isomer shift is against CaSnO₃ or SnO₂, from the density at the nucleus by a straight line that is fitted to the measured shifts of 27 sites. How well it ranks similar crystals hasn't been tested.", "Spin–orbit coupling is left out, which can move the gradients at and beside Sn. In our tests it moved some heavy elements' by next to nothing, and Bi's in Bi₂Se₃ by over half."], "structure": {"cell": {"a": 11.472, "b": 8.405, "c": 5.851}, "sites": [["Ba", "4c", 0, 0.1516, 0.25], ["Rh", "8e", 0.3106, 0, 0], ["Sn", "4c", 0, 0.5669, 0.25], ["Sn", "8g", 0.1952, 0.7896, 0.25]], "relaxed_in": "r²SCAN", "starting_structure": "a calculated one from the Alexandria database"}, "values": {"sites": {"Sn1": {"isomer_shift_mm_per_s": 1.59, "quadrupole_splitting_mm_per_s": 1.19, "Vzz_1e21_V_per_m2": -13.0, "asymmetry": 0.79, "Vzz_axis": "along a"}, "Sn2": {"isomer_shift_mm_per_s": 1.77, "quadrupole_splitting_mm_per_s": 0.86, "Vzz_1e21_V_per_m2": -10.4, "asymmetry": 0.17, "Vzz_axis": "at 38° to its shortest bond (to Rh)"}}, "mean_isomer_shift_mm_per_s": 1.71}, "ground_state": {"method": "r²SCAN", "program": "dft", "energy_above_hull_meV_per_atom": 57, "magnetic_order": "none"}, "notes_on_the_results": {"notes": ["By Löwdin's projections, Sn1's valence shell holds 1.25 s and 2.63 p electrons, of which the p orbital along the axis of Vzz holds 0.93 electrons, and the two across it 0.85 each on average; Sn2's valence shell holds 1.34 s and 2.68 p electrons, of which the p orbital along the axis of Vzz holds 0.94 electrons, and the two across it 0.87 each on average. These counts move charge from anions to cations, so they compare only between sites with like neighbours, and to about 0.03 electron. In our tests an imbalance of under 0.2 electron followed the gradient poorly. In a few test crystals an s electron was worth about +3.6 mm/s of shift, and a p electron −0.4."]}, "run_times": {"this_property": ["r²SCAN single point with electric field gradients (12 atoms, 672 k-points): 22 s on 16 vCPUs (AMD EPYC).", "r²SCAN single point with electric field gradients (12 atoms, 288 k-points): 39 s on 4 vCPUs (AMD EPYC).", "r²SCAN single point (12 atoms, 288 k-points): 53 s on 4 vCPUs (AMD EPYC).", "Together these used 12 vCPU-minutes."]}}